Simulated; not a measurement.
{"formula": "Li2TlAg3Br6", "space_group": "C2/m", "property": "refractive index and optical absorption", "method": {"name": "r²SCAN+rVV10 by independent particles, moved to HSE06's gap, without excitons, local fields, phonons or spin–orbit coupling", "program": "dft", "known_error": "In our tests on 54 crystals with direct gaps over 1.2 eV, it missed the refractive index measured below the gap by 3% on average, while Abbe numbers were about a quarter too high, and absorption near the edge was often only half the measured."}, "notes": ["If p, d or f levels of Tl form a band edge, spin–orbit coupling mixes them, which can brighten a weak or forbidden transition, though not one that parity forbids, and can shrink the spread between polarisations.", "The onsets share the error of HSE06's gap. In our tests on ten halides of Tl or Pb, HSE06 without spin–orbit coupling missed the measured gap by 0.3 eV on average, either way.", "In our tests on five halides of Tl or Pb, HSE06's gap with the coupling was 0.4 to 1.0 eV narrower than the measured one.", "Coordinates of k are in the reciprocal axes of the conventional cell.", "The remaining notes are on the crystal's structure and ground state.", "r²SCAN+rVV10 puts Cu's and Ag's filled d levels too high, so such a compound's gap is typically 1 to 2 eV too narrow, and can close.", "With spin–orbit coupling a gap in r²SCAN+rVV10 is usually too narrow, so it needn't be nearer the real one than the gap without."], "caution": "Some of these results are doubtful; see the notes after them.", "values": {"refractive_index_at_long_wavelengths": 2.07, "electronic_permittivity": 4.28, "refractive_index_at_589_nm": 2.14, "refractive_index_at_589_nm_by_polarisation": {"along b": 2.1, "at 43° from a": 2.15, "at 28° from c": 2.18}, "birefringence_at_long_wavelengths": 0.066, "birefringence_at_589_nm": 0.081, "abbe_number": 19, "onset_of_direct_absorption_at_1_per_μm_eV": 3.97, "onset_above_band_gap_eV": 0.77, "onset_of_direct_absorption_at_10_per_μm_eV": 4.05, "direct_absorption_at_589_nm_per_μm": 0, "efficiency_of_an_ideal_solar_cell_0.5_μm_thick_by_direct_absorption_percent": 0.0}, "structure": {"cell": {"a": 18.529, "b": 3.999, "c": 8.568, "beta": 105.41}, "sites": [["Li", "4i", 0.309, 0, 0.6537], ["Tl", "2a", 0, 0, 0], ["Ag", "2c", 0, 0, 0.5], ["Ag", "4i", 0.3293, 0, 0.1813], ["Br", "4i", 0.1652, 0, 0.5386], ["Br", "4i", 0.1811, 0, 0.1076], ["Br", "4i", 0.4777, 0, 0.2693]], "relaxed_in": "r²SCAN+rVV10", "starting_structure": "a calculated one from the Alexandria database"}, "ground_state": {"method": "r²SCAN+rVV10", "program": "dft", "energy_above_hull_meV_per_atom": 55, "magnetic_order": "none"}, "notes_on_the_results": {"notes": ["Every transition is moved up by 0.82 eV, which makes the least direct gap 3.81 eV, as in HSE06. The band gap in HSE06 is 3.19 eV, and without phonons nothing is absorbed between the two.", "The transition across r²SCAN+rVV10's least direct gap, at a point near k = (0.47, 0, 0.06), is forbidden or nearly so: its Kane energy 2|p|²/m is under 0.01 eV. The first transition at that point whose mean Kane energy is 1 eV or more lies 0.91 eV higher.", "Some polarisation reaches 1 per μm at 3.95 eV, and at 4.08 eV all of them do, a spread of 0.13 eV. The first polarisation lies at 38° from c and the last along b, 90° apart.", "Up to 11 eV, the mean ε₂, smoothed by 0.1 eV, has peaks of 5.6 at 7.3 eV and 4.5 at 10.1 eV.", "Sunlight (AM1.5G) offers 1.1 mA/cm² above the band gap of 3.19 eV, of which a film 500 nm thick on a mirror, with no reflection at its front, absorbs 0.0 by direct transitions. With only the radiative loss of a perfect absorber with that gap, a film's efficiency would be 0.0%. With so indirect a gap a real film also absorbs with a phonon's help, as silicon does, and could be far more efficient.", "Spin–orbit coupling, which is left out, narrows the least direct gap by 0.17 eV, and may move the onsets by as much."]}, "run_times": {"this_property": ["HSE06 single point with band energies (12 atoms, 36 k-points, bands at 6 k-points): 28 s on 16 vCPUs (Intel Xeon).", "r²SCAN+rVV10 single point with independent-particle optics (12 atoms, 60 k-points, 30-point k-mesh for the optics, 115 bands, k·p interpolation between the k-points): 65 s on 4 vCPUs (Intel Xeon).", "r²SCAN+rVV10 single point with independent-particle optics (12 atoms, 60 k-points, 1 k-point for the optics, 25 empty bands): 44 s on 4 vCPUs (Intel Xeon).", "Together these used 15 vCPU-minutes."]}}